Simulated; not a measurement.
{"formula": "Ca2Sn2Bi3", "space_group": "C2/m", "property": "optical response and colour of a metal", "method": {"name": "r²SCAN+rVV10", "program": "dft", "known_error": "In our tests on 21 metals, its reflectance near 633 nm missed the measured one by 4 percentage points in the median, but by 19 to 28 in copper, TiN and AuAl₂, and in an earlier test by 38 in VN."}, "notes": ["The spectrum is that of independent particles, without local fields or spin–orbit coupling. The free electrons' damping isn't calculated, but taken as 0.1 eV. The transitions between bands are smeared by 0.1 eV, and their lifetimes, which would smooth peaks and dips, are left out.", "A reflectance is a flat surface's at normal incidence, and the colour is that of its mirror reflection in daylight. They and ε are means over polarisations. The film is free-standing and has that mean ε, and the sunlight is AM1.5G. The sphere is far smaller than the wavelength, and a value for a range is a mean over photon energy.", "The lowest plasmon is taken as the first energy at which ε₁ rises through zero with an ε₂ under 2, or under 5 if that zero is sharp. The strongest peak of energy loss can lie far higher. Over 8 eV ε₁ often grazes zero, so the plasmon can be many eV wide, and another zero could have counted. Its energy hasn't been tested against measurement."], "structure": {"cell": {"a": 12.053, "b": 4.439, "c": 9.923, "beta": 121.68}, "sites": [["Ca", "4i", 0.2657, 0, 0.8039], ["Sn", "4i", 0.3181, 0, 0.4817], ["Bi", "2a", 0, 0, 0], ["Bi", "4i", 0.4447, 0, 0.2057]], "relaxed_in": "r²SCAN+rVV10", "starting_structure": "a calculated one from the Alexandria database"}, "values": {"unscreened_plasma_energy_of_free_electrons_eV": 2.41, "least_unscreened_plasma_energy_over_polarisations_eV": 1.16, "polarisation_of_plasmon_and_onset": "in the direction in which the crystal conducts best", "lowest_plasmon_eV": 12.83, "interband_onset_eV": null, "reflectance_percent": {"450 nm": 58, "550 nm": 53, "633 nm": 52, "650 nm": 52}, "permittivity_at_633_nm": {"ε1": 12, "ε2": 23}, "interband_ε2": {"0.5 eV": 28, "0.75 eV": 19, "1 eV": 18, "1.25 eV": 17, "1.5 eV": 24, "2 eV": 23, "3 eV": 21, "5 eV": 5.8}, "colour_CIELAB": {"L*": 78, "a*": 1, "b*": -4, "C*": 4}, "sunlight_absorbed_by_an_opaque_piece_percent": 47, "daylight_through_a_10_nm_film_percent": 19, "width_of_hyperbolic_range_eV": 0.04, "absorption_of_a_small_sphere_in_water_um2_per_um3": {"400 to 700 nm": 10, "700 to 1350 nm": 3.1}, "mean_interband_ε2_from_800_to_2500_nm": 20}, "ground_state": {"method": "r²SCAN+rVV10", "program": "dft", "energy_above_hull_meV_per_atom": 77, "magnetic_order": "none"}, "notes_on_the_results": {"notes": ["The free electrons' plasma energy is 2.41 eV (3.5 along b, 2.0 at 13° from c and 1.2 at 45° from a). The plasmon is given for light polarised in the direction in which the crystal conducts best. That polarisation's ε₁ first rises through zero at 0.78 eV, but with an ε₂ of 9.1 that is too damped to count as a plasmon. The lowest zero that is sharp, or has little loss, is the plasmon at 12.83 eV.", "Up to 8 eV, the mean ε₂ of the transitions between bands has local peaks of 29 at 0.4 eV, 24 at 1.6 eV and 24 at 2.4 eV. For light polarised in the direction in which the crystal conducts best, the ε₂ of the transitions between bands is already over 1 at 0.3 eV, the lowest energy that is looked at, so no onset is given. A clear window, in which it stays under 1 just above the plasmon, is looked for only where the plasmon lies under 5 eV.", "At 633 nm, depending on the polarisation, the reflectance runs from 48 to 56%, a contrast of 8 points.", "The absorption of a small sphere of it in water has no strong, clear peak between 0.5 and 5 eV, but rises to 93 μm² per μm³ by 5 eV. The sphere's plasmon needs ε₁ near −3.5 and a small ε₂.", "From 2.31 eV to 3.05 eV, ε₁ is negative for one polarisation and positive for another, and that is the widest of several such stretches. But to count as hyperbolic it has to be larger in size than ε₂ in both, and no such range is 0.05 eV wide. Within that stretch it comes nearest at 2.70 eV, where ε is −7.8 + 22i at 11° from c and 9.1 + 25i at 42° from a."]}, "run_times": {"this_property": ["r²SCAN+rVV10 single point with independent-particle optics (7 atoms, 288 k-points, 118 bands, k·p interpolation between the k-points): 38 s on 16 vCPUs (AMD EPYC)."]}}